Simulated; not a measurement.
{"material": "amorphous SiO₂/largely crystalline HfO₂ with an oxide layer of 75% Rb and 25% Ti", "family": "dipole layers between amorphous silica and largely crystalline hafnia", "design": {"dopant": "Ti", "codopant": "Rb", "share": 75}, "added_cations_1e14_per_cm2": {"Rb": 5.44, "Ti": 1.81}, "method": "Learned potentials made this structure. NEP89 quenched the two films, and PET-MAD relaxed them, and then, with every mass set to 25 u, melted the middle of the stack at 5000 K, held it at 3200 K for 4.5 ps, cooled it to 1400 K in 9 ps and then to 100 K, and relaxed it. r²SCAN at 500 eV (PAW, Γ point, dipole correction) then relaxed it for up to 12 steps, towards 0.12 eV/Å. Atoms tagged 0 stayed where the potentials put them, and those tagged 2 moved as one body. The undoped stacks' and crystalline oxides' values were calculated beforehand in the DFT code, with the same PAW files. A threshold shift is the vacuum step of a blank, which is the same stack with a layer of HfO₂, less this stack's.", "check_against_measurements": "This method missed its check: for six elements, differences between mean shifts were 0.32 V off, where 0.25 was allowed and predicting no change gives 0.44. That supports a large change's direction, and not its size. The other quantities are unchecked. No measured shift was compared for Rb. Measured with Ti alone, in other stacks: about +0.25 V for 1 nm of its oxide (Maeng et al., Applied Physics Letters 96, 082905, 2010).", "limits": "There is no silicon channel, gate metal or fixed charge, and the layer was put at the interface by hand. The potentials have no explicit long-range electrostatics. PET-MAD's energies favour large dipoles more than r²SCAN's do, so it probably exaggerates differences between layers. The slab's free faces can set its gap. The melt's height is fixed by an assumed volume for each oxide, which the added thickness mostly repeats.", "note": "This is one small glass. Its step scatters from glass to glass by 0.6 to 1.2 V, depending on the layer, so only the mean of many is a prediction. A state's shares are as the DFT code divides it among the atoms, and another division would give other shares.", "zero_of_the_shifts": "The blank only adds HfO₂ to HfO₂, which should shift nothing, yet its vacuum step lies 0.26 ± 0.05 V from that of the stack with no layer, for an unknown cause. So the zero of these shifts is unsure by about that much, and those from the blank were mostly more negative than the measured ones.", "threshold_shift_of_all_cells_V": {"mean": -1.564, "standard_error": 0.106, "cells": 126, "mean_from_the_stack_with_no_layer": -1.302}, "r2SCAN": {"vacuum_step_hafnia_less_silica_eV": -0.018, "slab_gap_eV": 3.896, "highest_filled_state_shares": {"Si": 0.04, "O": 0.94, "Hf": 0.0, "Rb": 0.01, "Ti": 0.0}, "lowest_empty_state_shares": {"Si": 0.02, "O": 0.4, "Hf": 0.16, "Rb": 0.32, "Ti": 0.09}, "threshold_shift_V": -1.894, "largest_force_left_eV_per_angstrom": 0.063, "dopants": {"Rb": {"effective_coordination_number": 6.14, "oxygen_bond_angstrom": 2.891, "share_of_its_oxygens_on_Si": 0.62, "share_of_its_oxygens_on_Hf": 0.38}, "Ti": {"effective_coordination_number": 3.94, "oxygen_bond_angstrom": 1.822, "share_of_its_oxygens_on_Si": 0.38, "share_of_its_oxygens_on_Hf": 0.62}}, "Si_O_Si_bridges": 46, "oxygens_on_one_Si": 5, "O_O_bonds": 0}, "structure_from_the_learned_potentials": {"cell_angstrom": [10.5, 10.5, 29.0], "elements": "Si Si O O O O Si Si O Si Si Si O O Si O O O O O Si Si Si O Si Si O O Si Si O Si O O O O O Si Si O O O O O O O O O O O Si O Si O O O Si O O O Si O O O O O O O O Si Si O O O O O O O O Hf Hf O Hf Hf O O Hf O O Hf Hf O O O Hf O O O O O O O Hf O O Hf Hf Hf Hf O O Hf Hf O O O Hf Hf O O O O O O Hf O O Hf Hf O O O O Hf O O Hf O O O Hf O Hf O O O Rb O Ti O Ti O Rb Rb O Rb Rb O Rb", "tags": "010100010111011111010101011000001110111100011011101101011010000110011010122222112222222112211212121211111112222112212221112122121212211111221111111111111111111", "positions_angstrom": [[0.085, 1.847, 6.168], [0.999, 8.022, 9.14], [5.733, 1.923, 8.831], [1.206, 2.854, 10.915], [9.48, 2.924, 5.537], [9.494, 8.159, 6.108], [8.336, 3.964, 6.164], [1.732, 8.27, 12.144], [6.788, 7.422, 5.878], [2.782, 3.039, 11.276], [6.828, 1.85, 10.025], [2.302, 0.764, 13.159], [6.843, 3.628, 5.589], [1.72, 6.871, 13.111], [4.814, 7.836, 11.108], [2.756, 4.366, 12.289], [5.696, 6.519, 11.571], [10.448, 8.572, 12.659], [8.656, 5.58, 6.06], [8.012, 7.289, 12.764], [0.212, 9.227, 6.459], [10.368, 3.73, 11.196], [4.4, 2.756, 8.436], [9.207, 3.001, 12.053], [8.275, 7.118, 6.54], [8.817, 7.124, 9.58], [1.255, 8.655, 10.587], [4.267, 8.167, 5.097], [3.259, 9.254, 5.847], [3.869, 7.798, 8.215], [1.657, 8.867, 5.736], [5.261, 3.991, 5.85], [7.119, 2.357, 13.525], [8.065, 5.991, 10.455], [3.317, 7.72, 11.606], [4.216, 2.88, 5.225], [5.599, 9.005, 11.904], [6.482, 10.262, 12.441], [7.25, 6.156, 11.857], [3.635, 3.196, 9.855], [1.594, 2.156, 5.619], [10.28, 0.24, 5.972], [2.362, 7.375, 8.643], [4.843, 7.993, 9.493], [2.34, 9.605, 12.899], [8.092, 7.309, 8.16], [8.333, 1.628, 9.35], [0.829, 1.237, 13.326], [6.863, 3.215, 10.887], [3.715, 9.208, 7.418], [7.595, 3.276, 12.368], [8.775, 8.461, 10.531], [5.203, 6.975, 5.776], [7.364, 4.852, 12.782], [8.313, 3.641, 7.744], [8.075, 9.83, 12.668], [8.928, 8.516, 12.179], [0.012, 2.103, 7.77], [10.381, 6.85, 9.248], [4.516, 6.73, 7.216], [3.172, 1.799, 5.896], [5.078, 5.465, 5.15], [3.427, 1.845, 7.507], [0.268, 5.095, 11.947], [9.837, 3.844, 9.681], [3.462, 0.288, 5.34], [4.916, 3.97, 7.462], [3.185, 0.883, 14.526], [6.517, 0.701, 11.112], [9.313, 2.744, 8.638], [1.516, 5.253, 13.008], [0.502, 9.185, 8.078], [0.291, 7.939, 18.171], [4.386, 4.288, 22.09], [1.91, 2.533, 23.848], [4.719, 6.038, 23.902], [9.969, 2.531, 23.903], [1.91, 6.036, 23.849], [4.874, 2.213, 16.332], [9.582, 6.144, 18.466], [3.276, 9.535, 22.375], [7.159, 9.537, 23.847], [5.864, 7.784, 23.477], [0.612, 4.28, 23.478], [4.386, 0.786, 22.091], [1.859, 7.786, 21.89], [0.612, 7.782, 23.476], [0.269, 0.626, 18.146], [0.536, 9.555, 20.146], [0.615, 0.781, 23.478], [8.527, 9.534, 22.375], [9.403, 5.861, 16.306], [5.761, 6.022, 20.12], [9.639, 0.783, 22.09], [4.416, 2.508, 18.363], [7.109, 7.782, 21.89], [4.507, 9.704, 16.33], [1.91, 9.533, 23.848], [3.044, 0.79, 18.211], [7.16, 6.037, 23.85], [8.308, 7.88, 18.266], [3.045, 9.539, 20.152], [6.971, 4.281, 19.75], [5.781, 2.577, 19.904], [3.017, 2.53, 20.187], [1.684, 7.805, 19.741], [1.736, 4.322, 19.69], [3.275, 6.038, 22.375], [5.862, 0.784, 23.478], [4.718, 9.534, 23.902], [7.157, 2.533, 23.847], [4.375, 9.504, 18.461], [9.6, 9.538, 18.77], [9.97, 6.032, 23.9], [1.859, 4.285, 21.892], [5.574, 7.661, 18.121], [8.526, 2.531, 22.376], [8.526, 6.032, 22.375], [4.716, 2.538, 23.903], [5.771, 9.446, 19.991], [0.527, 6.048, 19.936], [0.67, 4.765, 17.815], [9.636, 4.28, 22.091], [8.286, 2.453, 20.187], [3.276, 2.537, 22.375], [7.109, 0.784, 21.891], [3.063, 7.719, 18.233], [5.861, 4.286, 23.479], [9.481, 2.385, 18.388], [7.106, 4.286, 21.892], [8.292, 6.088, 20.176], [1.859, 0.787, 21.89], [9.637, 7.783, 22.088], [6.894, 7.752, 19.764], [8.266, 9.543, 20.28], [3.043, 6.043, 20.237], [6.879, 0.772, 19.782], [5.66, 4.418, 18.139], [4.388, 7.786, 22.088], [9.969, 9.532, 23.902], [1.719, 0.822, 19.71], [0.531, 2.652, 19.65], [4.378, 6.018, 18.674], [5.545, 0.706, 18.301], [1.152, 4.75, 14.507], [9.767, 2.963, 16.403], [6.947, 4.035, 15.706], [3.188, 4.296, 18.28], [0.095, 4.554, 16.09], [8.274, 0.696, 18.23], [4.768, 0.7, 15.341], [3.179, 1.637, 12.012], [4.134, 7.639, 14.372], [1.564, 9.649, 16.058], [5.893, 0.031, 13.931], [7.363, 8.091, 15.75], [10.375, 0.461, 10.82], [8.497, 4.268, 18.391], [9.12, 1.008, 14.656]]}, "structure_after_r2SCAN": {"cell_angstrom": [10.5, 10.5, 29.0], "elements": "Si Si O O O O Si Si O Si Si Si O O Si O O O O O Si Si Si O Si Si O O Si Si O Si O O O O O Si Si O O O O O O O O O O O Si O Si O O O Si O O O Si O O O O O O O O Si Si O O O O O O O O Hf Hf O Hf Hf O O Hf O O Hf Hf O O O Hf O O O O O O O Hf O O Hf Hf Hf Hf O O Hf Hf O O O Hf Hf O O O O O O Hf O O Hf Hf O O O O Hf O O Hf O O O Hf O Hf O O O Rb O Ti O Ti O Rb Rb O Rb Rb O Rb", "tags": "010100010111011111010101011000001110111100011011101101011010000110011010122222112222222112211212121211111112222112212221112122121212211111221111111111111111111", "positions_angstrom": [[0.085, 1.847, 6.168], [1.005, 8.023, 9.133], [5.733, 1.923, 8.831], [1.277, 2.853, 10.889], [9.48, 2.924, 5.537], [9.494, 8.159, 6.108], [8.336, 3.964, 6.164], [1.842, 8.289, 12.112], [6.788, 7.422, 5.878], [2.856, 3.047, 11.227], [6.859, 1.834, 9.989], [2.446, 0.789, 13.126], [6.843, 3.628, 5.589], [1.847, 6.889, 13.053], [4.911, 7.795, 11.052], [2.904, 4.423, 12.134], [5.765, 6.461, 11.525], [10.543, 8.547, 12.642], [8.656, 5.58, 6.06], [8.106, 7.253, 12.712], [0.212, 9.227, 6.459], [10.452, 3.741, 11.168], [4.4, 2.756, 8.436], [9.3, 3.024, 12.041], [8.275, 7.118, 6.54], [8.861, 7.088, 9.55], [1.302, 8.656, 10.57], [4.267, 8.167, 5.097], [3.259, 9.254, 5.847], [3.869, 7.798, 8.215], [1.657, 8.867, 5.736], [5.261, 3.991, 5.85], [7.253, 2.296, 13.496], [8.134, 5.945, 10.426], [3.416, 7.756, 11.551], [4.216, 2.88, 5.225], [5.77, 8.927, 11.809], [6.614, 10.207, 12.336], [7.32, 6.114, 11.825], [3.666, 3.23, 9.81], [1.594, 2.156, 5.619], [10.28, 0.24, 5.972], [2.362, 7.375, 8.643], [4.902, 7.965, 9.444], [2.447, 9.628, 12.856], [8.092, 7.309, 8.16], [8.357, 1.604, 9.316], [0.97, 1.257, 13.286], [6.929, 3.176, 10.879], [3.715, 9.208, 7.418], [7.683, 3.242, 12.347], [8.864, 8.424, 10.492], [5.203, 6.975, 5.776], [7.433, 4.819, 12.759], [8.313, 3.641, 7.744], [8.21, 9.814, 12.577], [9.036, 8.476, 12.134], [0.012, 2.103, 7.77], [10.418, 6.818, 9.196], [4.516, 6.73, 7.216], [3.172, 1.799, 5.896], [5.078, 5.465, 5.15], [3.427, 1.845, 7.507], [0.388, 5.112, 11.893], [9.877, 3.836, 9.667], [3.462, 0.288, 5.34], [4.916, 3.97, 7.462], [3.378, 0.924, 14.454], [6.583, 0.641, 11.02], [9.313, 2.744, 8.638], [1.691, 5.279, 12.89], [0.502, 9.185, 8.078], [0.862, 7.958, 17.997], [5.004, 4.328, 21.892], [2.527, 2.573, 23.65], [5.336, 6.078, 23.704], [10.586, 2.57, 23.705], [2.527, 6.075, 23.651], [5.259, 2.279, 16.158], [10.141, 6.182, 18.297], [3.893, 9.574, 22.177], [7.776, 9.576, 23.649], [6.481, 7.824, 23.279], [1.23, 4.32, 23.28], [5.004, 0.826, 21.893], [2.476, 7.825, 21.692], [1.229, 7.821, 23.279], [0.841, 0.673, 17.977], [1.12, 9.584, 19.96], [1.232, 0.821, 23.28], [9.144, 9.574, 22.177], [9.87, 5.875, 16.169], [6.349, 6.075, 19.936], [10.256, 0.822, 21.892], [4.956, 2.552, 18.219], [7.726, 7.821, 21.692], [4.878, 9.752, 16.174], [2.527, 9.573, 23.65], [3.6, 0.828, 18.047], [7.778, 6.076, 23.652], [8.879, 7.925, 18.069], [3.633, 9.571, 19.961], [7.539, 4.321, 19.576], [6.369, 2.611, 19.719], [3.619, 2.57, 19.986], [2.267, 7.833, 19.556], [2.313, 4.357, 19.506], [3.892, 6.077, 22.178], [6.479, 0.824, 23.28], [5.335, 9.574, 23.704], [7.774, 2.573, 23.649], [4.929, 9.556, 18.29], [10.181, 9.573, 18.594], [10.587, 6.072, 23.702], [2.476, 4.324, 21.694], [6.145, 7.704, 17.923], [9.143, 2.571, 22.178], [9.143, 6.072, 22.177], [5.333, 2.577, 23.705], [6.353, 9.495, 19.79], [1.117, 6.069, 19.734], [1.169, 4.692, 17.646], [10.254, 4.32, 21.893], [8.878, 2.477, 19.997], [3.893, 2.576, 22.177], [7.726, 0.823, 21.693], [3.629, 7.753, 18.041], [6.478, 4.325, 23.281], [10.062, 2.419, 18.237], [7.724, 4.325, 21.694], [8.884, 6.145, 19.983], [2.476, 0.826, 21.692], [10.254, 7.823, 21.89], [7.476, 7.804, 19.576], [8.851, 9.58, 20.086], [3.632, 6.084, 20.048], [7.457, 0.81, 19.579], [6.219, 4.458, 17.967], [5.005, 7.826, 21.891], [10.586, 9.571, 23.704], [2.284, 0.861, 19.536], [1.121, 2.679, 19.504], [4.961, 6.062, 18.501], [6.116, 0.758, 18.089], [1.49, 4.693, 14.368], [10.157, 2.937, 16.221], [7.446, 4.033, 15.618], [3.74, 4.356, 18.084], [0.505, 4.515, 15.96], [8.849, 0.732, 18.031], [5.021, 0.774, 15.211], [3.285, 1.653, 11.946], [4.404, 7.685, 14.312], [1.978, 9.582, 15.935], [6.024, -0.006, 13.792], [7.809, 8.014, 15.625], [10.451, 0.472, 10.816], [9.054, 4.302, 18.244], [9.285, 0.942, 14.652]]}, "run_times": ["melt and quench of 2 cells with the learned potential PET-MAD, 64 runs (159 atoms): 2,963 to 5,869 s each on 4 vCPUs (AMD EPYC, Intel Xeon).", "r²SCAN relaxation, 126 runs (159 atoms): 98 to 1,283 s each on 16 vCPUs (AMD EPYC, Intel Xeon).", "HSE06 single point, 4 runs (159 atoms): 597 to 708 s each on 16 vCPUs (AMD EPYC)."]}